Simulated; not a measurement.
{"formula": "BaLa2PtO5", "space_group": "P4/mbm", "property": "barrier to an ion's migration", "of": {"ion": "Ba", "charge": 2, "mechanism": "vacancy", "path": "the easiest"}, "method": {"name": "HSE06 in a supercell, on paths from nudged elastic bands in the learned potential PET-MAD", "program": "The DFT code, with UPET 0.3.1 and ASE 3.30 for the paths", "known_error": ""}, "notes": ["The barrier is the least energy, above the lowest form of one isolated vacancy, at which the hops that were found join into an endless path. The energy to make the vacancy, its binding to other defects, and zero-point motion are left out.", "The supercell has 72 atoms and repeats every 11.4 Å, with the crystal's lattice held. The vacancy is made by removing Ba²⁺, against a uniform background charge, so no polaron goes with it. The lattice is r²SCAN's, and HSE06's own could give another barrier. The potential has no notion of charge, so its own energies may be those of another charge.", "The potential's own figures and the size corrections come from structures that the learned potential PET-MAD relaxed and DFT didn't. The potential was trained on r²SCAN, and has no notion of charge.", "Each energy has its own size correction, for the strain between the defect and its periodic copies, which the potential finds in a cell of 288 atoms. By a sum over point charges, the charge's interaction with its copies makes the barrier too high by about 1.3 eV divided by the static permittivity, which wasn't calculated.", "HSE06 samples the supercell's whole zone with one special k-point.", "Fixed settings of the search for hops, unless a run says otherwise: BFGS relaxes the defect's forms to 0.015 eV/Å or for 150 steps, whichever comes first. Each hop is first relaxed halfway along, in up to 5 of the roomiest ways past the atoms in between. Only hops that may bear on a barrier, and a few more, get a band, by one of those ways. Another way gets one only if its middle lies below that band's top, so a lower way can be missed. A band starts with 5 to 9 images between its ends, and has springs of 1 eV/Å² and the improved tangent. FIRE moves it to 0.3 eV/Å or for 25 steps, and then, with its top image climbing and looser limits for the others, to 0.04 eV/Å or for 80 steps. A band that passes a resting place is split there. A top image that hasn't settled is then moved on its own, by BFGS. A hop is given up if its ends relax to other places, if over 0.12 eV/Å is left on its top image, or if an atom jumps over 2.2 Å between images. In a larger cell BFGS relaxes each form and saddle to 0.01 eV/Å or for 110 steps, with a saddle kept from moving along its unstable mode, or along its band if none is found. It counts as lost there if its fastest atom's distance to one of its 4 nearest neighbours changes by over 0.3 Å. Any band still running 120 minutes into the search is stopped, and so is any relaxation at 180 minutes.", "Fixed settings of the denser bands in PET-MAD: up to 12 hops that still have no saddle, and may decide the easiest path or the barrier that was asked for, get such bands from two starts, and keep the lower. Those have 7 to 35 images between their ends, whatever number the run has set, and springs of 5 eV/Å². FIRE moves them whole for up to 250 steps, and only then do their top images climb, by BFGS. They are given up 220 minutes into the search, and in this potential the search's other two limits on time are 180 minutes longer than usual.", "Fixed settings of DFT's correction of a hop: it takes up to 10 quasi-Newton steps, which start from the potential's force constants and move no atom over 0.2 Å. They end once the next is predicted to change the energy by under 0.02 eV, or 0.06 after the last that is allowed, and that change is added. A saddle whose first forces reach 0.15 eV/Å (rms) is also tested by a step off it, if any step is left. HSE06 takes its own such steps after the semilocal functional's, from that one's geometry and force constants wherever it has settled the cell.", "The values leave out spin–orbit coupling.", "The remaining notes are on the crystal's structure and ground state.", "In our tests on compounds of Rh, Ir, Pd, Pt or Au with oxygen or a halogen, the gap in r²SCAN was typically 30 to 50% narrower than HSE06's, which may itself be too wide.", "With spin–orbit coupling a gap in r²SCAN is usually too narrow, so it needn't be nearer the real one than the gap without."], "caution": "Some of these results are doubtful; see the notes after them.", "structure": {"cell": {"a": 6.908, "c": 5.945}, "sites": [["Ba", "2a", 0, 0, 0], ["La", "4h", 0.1753, 0.6753, 0.5], ["Pt", "2d", 0, 0.5, 0], ["O", "2b", 0, 0, 0.5], ["O", "8k", 0.3586, 0.8586, 0.2464]], "relaxed_in": "r²SCAN", "starting_structure": "a measured one from the Crystallography Open Database"}, "values": {"barrier_eV": 4.06, "path_crosses_the_crystal": "in the ab plane", "hops_calculated_in_DFT": [{"between": "two Ba sites", "length_Å": 4.88, "direction": "along ⟨110⟩", "saddle_above_the_lowest_form_eV": 4.06}], "neighbours_of_the_moving_ion": {"at_the_limiting_saddle": "2 O at 2.33 Å and 2 Pt at 2.68 to 2.90 Å", "nearest_other_atom_there": "O at 3.09 Å", "nearest_O_there_had_they_not_moved": "1.98 Å", "nearest_O_when_it_is_on_its_lattice_site": "10 at 2.97 to 3.04 Å"}, "size_correction_in_the_barrier_eV": -0.34, "by_the_learned_potential_alone": {"barrier_eV": 4.15, "energies_along_the_limiting_hop_without_size_correction_eV": [0.01, 0.3, 1.08, 2.42, 3.85, 4.49, 3.96, 2.55, 1.17, 0.32, 0.0], "limiting_hop_bows_by_Å": 0.3}}, "ground_state": {"method": "r²SCAN", "program": "dft", "energy_above_hull_meV_per_atom": 0, "magnetic_order": "none"}, "notes_on_the_results": {"notes": ["For comparison, r²SCAN by the DFT code puts the limiting saddle 4.31 eV above the same form of the vacancy, with the same correction for the cell's size, where HSE06 has 4.06.", "On the vacancy as r²SCAN had relaxed it, HSE06 found forces of 0.11 eV/Å (rms), and took 1 step, which moved atoms by up to 0.03 Å. On the saddle as r²SCAN had relaxed it, HSE06 found forces of 0.12 eV/Å (rms), and took 1 step, which moved atoms by up to 0.05 Å.", "The potential's own barrier is rough, as any over 3 eV is, since a potential learns few cells that are so squeezed.", "In the supercell the potential has 4.49 eV for the saddle that limits its own easiest path, and on the same structures, with no atom moved, a second potential, PET-OMat, has 4.73 eV.", "The search follows a limited number of forms and hops, and can miss a lower path. Of 4 candidate hops, 1 was followed to a saddle."]}, "run_times": {"this_property": ["HSE06 single point, 5 runs: from 26 s (18 atoms, 16 k-points) to 2.0 min (71 atoms, 1 k-point, charged cell) on 16 vCPUs (Intel Xeon), summing to 5.7 min.", "r²SCAN single point, 6 runs: from 13 s (18 atoms, 16 k-points) to 70 s (71 atoms, 1 k-point, charged cell) on 4 vCPUs (Intel Xeon), summing to 5.3 min.", "The learned potential PET-MAD, relaxations and nudged elastic bands for a vacancy's hops, then single points of the smaller cell in PET-OMat (71 atoms, at least 1 path, minima and saddles relaxed again with 287 atoms): 5.0 min on 16 vCPUs (AMD EPYC).", "The learned potential PET-MAD, finite-difference Hessian to precondition DFT's steps, 2 runs (71 atoms): 66 to 78 s each on 4 vCPUs (AMD EPYC).", "Together these used 3.4 vCPU-hours."]}}